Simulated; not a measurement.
{"formula": "V2O3(SeO3)2", "space_group": "P2_1/c", "property": "point defect", "of": {"defect": "interstitial O"}, "method": {"name": "DD-RSH-CAM supercell at one k-point, with the atoms held where r²SCAN+rVV10 left them after a search in PBEsol, and corrected for its size", "program": "VASP 6.6.1, with our DFT code for the band gap and the permittivities, and pydefect 0.10.1 for the correction"}, "notes": ["Charges from +4 to −2 were calculated, in a supercell of 104 atoms whose images lie 9.9 Å apart. There, at one mean-value k-point, away from Γ, VASP relaxed 23 defect structures with PBEsol, and then, with r²SCAN+rVV10, the best at each charge that the defect held. A relaxation stops, often at its first step in the second functional, once it is predicted to gain under 4 meV more in the first or 8 meV in the second, and that gain is counted. One that runs out of steps may have up to 50 meV left. The size correction (after Kumagai and Oba) uses a static permittivity of 5 to 26 by axis.", "Each charge's spin was chosen at a k-point that splits degenerate levels, and in PBEsol unless another came close there, so a higher one may be the true one. Only its likeliest places were calculated, so a lower one may have been missed. Only the nearest neighbours are listed, so longer bonds may be left out.", "The remaining notes are on the crystal's structure and ground state.", "In our tests on thirteen oxides of pentavalent V, the gap in r²SCAN was from 13% narrower than the measured one to 30% wider, and more often wider."], "caution": "Some of these results are doubtful; see the notes after them.", "structure": {"cell": {"a": 7.046, "b": 7.008, "c": 13.91, "beta": 101.2}, "sites": [["V", "4e", 0.0385, 0.1688, 0.4253], ["V", "4e", 0.388, 0.1286, 0.6313], ["Se", "4e", 0.0435, 0.72, 0.3581], ["Se", "4e", 0.4016, 0.6787, 0.6266], ["O", "4e", 0.0643, 0.537, 0.8412], ["O", "4e", 0.0918, 0.6967, 0.4829], ["O", "4e", 0.1708, 0.1707, 0.8932], ["O", "4e", 0.1864, 0.0618, 0.5305], ["O", "4e", 0.2023, 0.7355, 0.1656], ["O", "4e", 0.2025, 0.1924, 0.1654], ["O", "4e", 0.4672, 0.0974, 0.766], ["O", "4e", 0.4717, 0.7281, 0.4073], ["O", "4e", 0.4924, 0.1029, 0.3867]], "relaxed_in": "r²SCAN+rVV10", "starting_structure": "a calculated one from the Materials Project"}, "values": {"host_band_gap_eV": 4.66, "stable_charges": null, "transition_levels": [{"charges": "+4/+3", "above_valence_band_eV": 0.09, "below_conduction_band_eV": 4.57}, {"charges": "+3/+1", "above_valence_band_eV": null, "below_conduction_band_eV": null}, {"charges": "+1/0", "above_valence_band_eV": 1.29, "below_conduction_band_eV": 3.37}, {"charges": "0/-2", "above_valence_band_eV": null, "below_conduction_band_eV": null}]}, "ground_state": {"method": "r²SCAN+rVV10", "program": "our DFT code", "energy_above_hull_meV_per_atom": 0, "magnetic_order": "none"}, "notes_on_the_results": {"notes": ["VASP then ran DD-RSH-CAM on seven of the defect's structures and on the perfect cell, with the atoms held. Those are the states that were stable in r²SCAN or might become so, and the hybrid hasn't tested any other charge. The valence-band top is the perfect cell's highest level, moved by r²SCAN's step from its k-point to the true top, and the gap of 4.7 eV is DD-RSH-CAM's by our DFT code. DD-RSH-CAM's share of exact exchange falls from 100% at short range to 23% at long range, which is the inverse of the crystal's electronic permittivity, and is half way between at 0.4 Å. Where a band edge is made of d levels whose shell isn't full, DD-RSH-CAM's gap can be far too wide: by 1 to 3 eV in the monoxides from MnO to NiO (Liu et al., 2020, J. Phys.: Condens. Matter 32, 015502). In our tests it is 0.7 eV too wide in TiO₂, whose shell is empty, and in LiCoO₂, whose cobalt has no moment, it is 6.5 eV where HSE06 gives 4.2.", "The study in r²SCAN has these doubts. At a charge of −2, but for the move of the conduction-band bottom to HSE06's, electrons are bound hardly more deeply than in the perfect crystal, if at all, and may lie on the host. So that charge isn't counted. The closed shell at a charge of +2 came out unstable beside a stable open one, from whose structure it wasn't started. So a lower form or spin of it may have been missed, and its energy and levels aren't settled. Whether a charge more negative than 0 is stable isn't known, since that turns on an energy that this method can't give. The hybrid ran only on its structures, so a level beside a charge of +2 and −2 isn't settled here either.", "As the Fermi level rises through the gap, the defect's charge seems to go from +4 to +3, then +1, then 0, then −2. (+4/+3) lies 0.09 eV above the valence-band top and 4.57 eV below the conduction-band bottom. (+3/+1) isn't settled, and came out 1.19 eV above the valence-band top and 3.47 eV below the conduction-band bottom. It takes more than one electron at once (negative U), and there the charge +2 lies 0.58 eV higher. (+1/0) lies 1.29 eV above the valence-band top and 3.37 eV below the conduction-band bottom. (0/−2) isn't settled, and came out 4.09 eV above the valence-band top and 0.57 eV below the conduction-band bottom. It takes more than one electron at once (negative U), and there the charge −1 lies 0.87 eV higher.", "Counting from the valence-band top, the study from r²SCAN+rVV10's energies, in HSE06's gap of 3.3 eV, has (+4/+3) at 0.02 eV; (+3/0) at 0.72 eV; (0/−2) at 2.76 eV. That puts (+4/+3) 3.28 eV, (+3/0) 2.58 eV and (0/−2) 0.54 eV below HSE06's conduction-band bottom. Not all of that study's levels are settled.", "At a charge of −2, it has 1 Se at 1.62 Å. At a charge of 0, it has 1 Se at 1.59 Å. At a charge of +1, with one unpaired electron and 57% of the atoms' spin on one O, it has 1 Se at 1.67 Å. At a charge of +3, with one unpaired electron and 80% of the atoms' spin on two O, it has 2 O at 1.33 to 1.39 Å, and 2 O atoms have moved 0.6 to 0.7 Å off their sites. At a charge of +4, it has 2 O at 1.25 to 1.38 Å, and one O atom has moved 1.1 Å off its site.", "At a charge of +4, DD-RSH-CAM leaves a force of 3.7 eV/Å, net of any in the perfect cell, on an atom, so that state might gain up to some tenths of an eV by relaxing.", "That near the valence-band top, and at so high a charge, (+4/+3) may not lie in the gap at all, given the error of the correction for the cell's size. Not every starting structure settled in the search for a distortion that traps a hole at a charge of −2, so a lower state at a charge of −1 may have been missed.", "In the study in r²SCAN, the last hole at a charge of +4 and +1 is bound hardly more deeply, if at all, than one that traps itself in the perfect crystal, which gains 0.55 eV with its self-interaction avoided. So it may belong or pass to the host, and those charges may not be stable.", "The remaining notes are on the crystal's structure and ground state.", "Learned potentials relaxed some other structures of this formula and put them higher, and DFT didn't calculate them, so one may still be lower."], "on_the_method": {"known_error": "This sort of defect wasn't checked systematically, but donors' levels deeper than 0.1 eV were 0.4 eV from measured ones on average, and anion vacancies' 0.2 eV."}}, "run_times": {"this_property": ["Our DFT code, r²SCAN DFPT permittivity and Born charges with their ground state (52 atoms, 24 k-points, further k-points of its own for the field's response): 44 s on 16 vCPUs (AMD EPYC).", "Our DFT code, RPA@r²SCAN dielectric matrix at one q-point with its ground state (52 atoms, 2 k-points, 2,811 empty bands, 100 eV screening cutoff): 4.7 min on 16 vCPUs (AMD EPYC).", "Our DFT code, DD-RSH-CAM single point (52 atoms, 18 k-points): 8.1 min on 32 vCPUs (AMD EPYC).", "Our DFT code, r²SCAN single point, 2 runs (52 atoms): 10 s (18 k-points) and 24 s (72 k-points) on 16 vCPUs (AMD EPYC).", "Our DFT code, r²SCAN single point with band energies, 3 runs (52 atoms): from 13 s (18 k-points, bands at 5 k-points) to 37 s (18 k-points, bands at 66 k-points) on 16 vCPUs (AMD EPYC), summing to 64 s.", "Our DFT code, HSE06 single point (52 atoms, 18 k-points): 4.8 min on 32 vCPUs (AMD EPYC).", "Our DFT code, r²SCAN DFPT Γ-point phonons, permittivity and Born charges with their ground state (52 atoms, 24 k-points, further k-points of its own for the field's response): 5.8 min on 16 vCPUs (AMD EPYC).", "pydefect, finite-size charge corrections, 35 runs: 2 to 13 s each on 4 vCPUs (AMD EPYC), summing to 2.3 min.", "Its runs, timed or not, include those on the perfect crystal, and the semilocal search for the defect's structures."]}}